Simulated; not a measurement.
{"formula": "Sr3LaPt8", "space_group": "R3m", "property": "Bader charges", "method": {"name": "r²SCAN, with Bader's analysis of the density", "program": "our DFT code", "known_error": "In our tests on over 100 crystals, our DFT code's and VASP's mean charges of an element differed by 0.01 e in the median, and by about 0.3 e at most, in perchlorates, where our DFT code's match a calculation with all the electrons."}, "notes": ["A Bader charge is not an oxidation state: in a salt it's usually smaller, and in an alloy it also counts how the atoms share the space.", "Our own script averages the atoms' charges, and gives any maximum of the density on a bond between two like atoms of a non-metal or metalloid to those atoms.", "Electrons between the atoms, as in an electride, count as an atom's unless the density has a maximum there.", "The values leave out spin–orbit coupling."], "structure": {"cell": {"a": 5.53, "c": 27.079}, "sites": [["Sr", "3a", 0, 0, 0], ["Sr", "3a", 0, 0, 0.1239], ["Sr", "3a", 0, 0, 0.4964], ["La", "3a", 0, 0, 0.6225], ["Pt", "3a", 0, 0, 0.3109], ["Pt", "3a", 0, 0, 0.8106], ["Pt", "9b", 0.1657, 0.8343, 0.8949], ["Pt", "9b", 0.1674, 0.8326, 0.3933]], "relaxed_in": "r²SCAN", "starting_structure": "a calculated one from the Alexandria database"}, "values": {"mean_charges_e": {"Sr": 1.37, "La": 1.6, "Pt": -0.71}, "mean_basin_volumes_Å3": {"Sr": 16.5, "La": 20.0, "Pt": 21.2}}, "ground_state": {"method": "r²SCAN", "program": "our DFT code", "energy_above_hull_meV_per_atom": 2, "magnetic_order": "none"}, "run_times": {"this_property": ["Our DFT code, r²SCAN single point with Bader charges (12 atoms, 392 k-points): 63 s on 4 vCPUs (AMD EPYC)."]}}